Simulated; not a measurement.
{"formula": "Cu3AsS4", "space_group": "I-42m", "property": "point defect", "of": {"defect": "Mg on Cu's site", "site": ["Cu", "2a", 0, 0, 0]}, "method": {"name": "r²SCAN supercell at one k-point, searched from several starting structures in PBEsol, corrected for its size, and set against HSE06's band edges", "program": "VASP 6.6.1, with our DFT code for the band edges and the permittivity, and pydefect 0.10.1 for the correction", "known_error": "Twenty donors' levels were 0.15 eV from measured ones on average, but the seven deeper than 0.1 eV were 0.4 off and the worst 1.4; formation energies were 0.5 eV off for Schottky and Frenkel pairs, nearly all in halides, and a like calculation of neutral oxygen vacancies was 0.8 eV off; those tests had no host whose gap r²SCAN closes."}, "notes": ["Only the nearest neighbours are listed, so longer bonds may be left out.", "The remaining notes are on the crystal's structure and ground state.", "r²SCAN puts Cu's and Ag's filled d levels too high, so such a compound's gap is typically 0.6 to 1.1 eV too narrow, and can close."], "caution": "Some of these results are doubtful; see the notes after them.", "values": {"host_band_gap_eV": 0.73, "stable_charges": [1, 0], "further_charges_may_be_stable": true, "transition_levels": [{"charges": "+1/0", "above_valence_band_eV": null, "below_conduction_band_eV": null}], "formation_energy_with_fermi_level_at_valence_band_top_eV": {"+1": 0.38, "0": null}, "formation_energy_with_fermi_level_in_mid_gap_eV": 0.75, "growth_for_these_energies": {"favours_the_defect": "most", "chemical_potentials_from_elements_at_0_K_eV": {"Mg": -3.35, "Cu": -0.58}, "in_equilibrium_with": ["the phases into which the crystal would decompose, in its place", "elemental S", "solid Cu₉As₄S₁₂ (structure by analogy)", "solid MgS from the Materials Project"]}}, "structure": {"cell": {"a": 5.259, "c": 10.481}, "sites": [["Cu", "2a", 0, 0, 0], ["Cu", "4d", 0, 0.5, 0.25], ["As", "2b", 0, 0, 0.5], ["S", "8i", 0.2531, 0.2531, 0.1258]], "relaxed_in": "r²SCAN", "starting_structure": "a calculated one from the Materials Cloud three-dimensional crystals database, as copied in the data set Massive Atomic Diversity"}, "ground_state": {"method": "r²SCAN", "program": "our DFT code", "energy_above_hull_meV_per_atom": 22, "magnetic_order": "none"}, "notes_on_the_results": {"notes": ["Charges from +1 to −1 were calculated, in a supercell of 48 atoms whose images lie 9.8 Å apart. There, at one mean-value k-point, away from Γ, VASP relaxed eight defect structures with PBEsol, and then, with r²SCAN, the best at each charge that the defect held. A relaxation stops, often at its first step in the second functional, once it is predicted to gain under 4 meV more in the first or 8 meV in the second, and that gain is counted. One that runs out of steps may have up to 50 meV left. The size correction (after Kumagai and Oba) uses a static permittivity of 15.9 to 16.4 by axis, from our DFT code's perturbation theory with r²SCAN. That functional gives this crystal next to no gap, so the permittivity is a rough one, from a coarse k-mesh that avoids the points of high symmetry. Of two sites it is on the one that is lowest at a charge of +1, by 0.10 eV in PBEsol. Its other charges were started only there, and on another site its levels may differ.", "Aligned by the mean electrostatic potential, HSE06's valence-band top lies 0.61 eV below r²SCAN's, and its conduction-band bottom 0.10 eV above r²SCAN's, whose gap is 0.01 eV with the supercell's settings. Since its bands meet or nearly do, r²SCAN's edges needn't be the same states as HSE06's, so whatever rests on them is rough. Unless it is said below, a deep level stays put while those edges move, so its depth changes by that edge's shift.", "The level (+1/0) isn't settled: at a charge of 0, not every starting structure settled in the search for a distortion that traps its electron. It isn't known whether the defect can turn negative.", "At a charge of +1, it has 4 S at 2.42 Å, where Cu had 4 S at 2.30 Å.", "These energies put the crystal 22 meV per atom above its competing phases of other formulas, which is within the functional's error, so it is taken as level with them, which narrows the chemical potentials' range or fixes them.", "These further numbers aren't settled. A state at a charge of 0 isn't counted, since some of the charge is in a band. If it is counted, then by r²SCAN's own states, at +1, 0 and −1, (+1/0) lies 0.16 eV inside the conduction band. A carrier in a wide orbital is counted from its band edge there, and moves with it from r²SCAN to HSE06. The energy of so spread an electron depends on the cell. At its one k-point, the perfect crystal's lowest empty level lies 0.31 eV above the conduction-band bottom.", "These numbers aren't settled, and are only for information. With the Fermi level at the valence-band top, the formation energy came out at 1.09 eV or less at a charge of 0. A bound isn't a run's energy, but that of the next charge with a weakly bound carrier added.", "With the Fermi level at the valence-band top, the formation energy is 2.05 eV at a charge of −1. By these runs that charge is never stable, and in a larger cell the defect may not keep it."]}, "run_times": {"this_property": ["Our DFT code, r²SCAN single point, 2 runs (8 atoms): 7 s (75 k-points) and 11 s (245 k-points) on 4 vCPUs (AMD EPYC).", "Our DFT code, r²SCAN single point with band energies, 3 runs (8 atoms, 147 k-points): from 12 s (bands at 4 k-points) to 22 s (bands at 90 k-points) on 4 vCPUs (AMD EPYC), summing to 47 s.", "Our DFT code, r²SCAN single point with band energies (8 atoms, 147 k-points, bands at 463 k-points): 17 s on 16 vCPUs (AMD EPYC).", "Our DFT code, HSE06 single point with band energies, 2 runs (8 atoms, 5×5×5 k-mesh): 54 s (bands at 3 k-points) and 58 s (bands at 4 k-points) on 16 vCPUs (AMD EPYC).", "Our DFT code, HSE06 single point (8 atoms, 5×5×5 k-mesh): 28 s on 16 vCPUs (AMD EPYC).", "Our DFT code, r²SCAN DFPT permittivity and Born charges with their ground state (8 atoms, 75 k-points): 3.4 min on 4 vCPUs (AMD EPYC).", "Our DFT code, r²SCAN DFPT Γ-point phonons with their ground state (8 atoms, 75 k-points): 24 min on 4 vCPUs (AMD EPYC).", "pydefect, finite-size charge corrections, 8 runs: 2 to 4 s each on 4 vCPUs, summing to 21 s.", "Its runs, timed or not, include those on the perfect crystal, and any on an element, but not those behind its hull of competing phases."]}}